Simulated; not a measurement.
{"formula": "Sc5ZrAg4", "space_group": "P4/mmm", "property": "Bader charges", "method": {"name": "r²SCAN, with Bader's analysis of the density", "program": "our DFT code", "known_error": "In our tests on over 100 crystals, our DFT code's and VASP's mean charges of an element differed by 0.01 e in the median, and by about 0.3 e at most, in perchlorates, where our DFT code's match a calculation with all the electrons."}, "notes": ["Sites are numbered by element in the order of the structure's list, and are given only where an element's atoms differ by 0.05 e or more.", "A Bader charge is not an oxidation state: in a salt it's usually smaller, and in an alloy it also counts how the atoms share the space.", "Our own script averages the atoms' charges, and gives any maximum of the density on a bond between two like atoms of a non-metal or metalloid to those atoms.", "Electrons between the atoms, as in an electride, count as an atom's unless the density has a maximum there."], "values": {"mean_charges_e": {"Sc": 1.43, "Zr": -0.95, "Ag": -1.55}, "charges_of_unlike_sites_e": {"Sc1": 1.54, "Sc2": 1.55, "Sc3": 1.27}, "mean_basin_volumes_Å3": {"Sc": 12.7, "Zr": 32.3, "Ag": 27.7}}, "structure": {"cell": {"a": 3.36, "c": 18.332}, "sites": [["Sc", "1a", 0, 0, 0], ["Sc", "2g", 0, 0, 0.1905], ["Sc", "2g", 0, 0, 0.3828], ["Zr", "1d", 0.5, 0.5, 0.5], ["Ag", "2h", 0.5, 0.5, 0.0945], ["Ag", "2h", 0.5, 0.5, 0.2865]], "relaxed_in": "r²SCAN", "starting_structure": "a calculated one from the Alexandria database"}, "ground_state": {"method": "r²SCAN", "program": "our DFT code", "energy_above_hull_meV_per_atom": 17, "magnetic_order": "none"}, "run_times": {"this_property": ["Our DFT code, r²SCAN single point with Bader charges (10 atoms, 512 k-points): 29 s on 4 vCPUs (AMD EPYC)."]}}